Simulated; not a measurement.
{"material": "amorphous Al₆₀Ta₄₀ oxide", "nominal_atomic_percent": {"Al": 20.69, "O": 65.52, "Ta": 13.79}, "how_its_cells_were_made": "The learned potential PET-MAD-S 1.6 cooled 6 melts of about 99 atoms (starting temperature 4000 to 4300 K) at 89 to 95 K/ps, with its pressure corrected to DFT's, to 45% of their starting temperature, and then to 300 K in a few ps. VASP, in r²SCAN+rVV10 without spin, then relaxed each glass's atoms and volume at 0 K. Springs kept the hot anions from pairing. So fast a quench leaves more disorder than a real glass has, and the composition may really crystallise or unmix.", "cell": "Number 3 of 6. One cell's values scatter about the glass's.", "atoms_in_the_cell": {"Al": 20, "O": 65, "Ta": 14}, "structure": {"method": "A learned potential's quench, last relaxed in r²SCAN+rVV10 by our DFT code.", "cubic_cell_side_angstrom": 10.7, "positions_angstrom": {"Al": [[4.43, 1.69, 0.17], [7.24, 5.67, 7.02], [2.63, 1.76, 8.45], [2.11, 7.57, 4.68], [1.14, 6.25, 2.13], [6.82, 3.05, 9.1], [0.1, 4.87, 3.9], [7.94, 1.52, 6.41], [3.81, 4.17, 10.23], [8.64, 6.36, 2.31], [6.56, 8.22, 10.61], [3.09, 9.99, 6.64], [8.44, 4.18, 5.02], [6.02, 7.91, 2.88], [2.42, 4.9, 7.85], [3.22, 1.77, 4.57], [6.49, 9.78, 4.79], [5.88, 7.97, 7.74], [1.82, 2.9, 1.89], [6.91, 0.71, 0.32]], "O": [[7.6, 8.61, 5.41], [8.58, 0.87, 1.36], [0.1, 0.37, 9.95], [4.72, 9.28, 7.09], [3.65, 4.67, 6.59], [5.39, 7.63, 9.42], [1.08, 8.17, 9.88], [5.95, 6.31, 3.57], [5.28, 9.08, 3.84], [1.14, 1.48, 7.63], [2.13, 8.54, 6.15], [5.53, 0.59, 9.75], [8.03, 7.33, 10.4], [7.56, 4.49, 8.43], [2.93, 0.92, 10.02], [7.13, 9.7, 0.62], [1.57, 10.38, 1.46], [10.2, 9.97, 3.2], [2.81, 0.12, 5.04], [9.3, 2.63, 6.97], [3.31, 5.76, 9.48], [5.42, 7.7, 1.23], [5.25, 3.14, 9.95], [7.35, 10.7, 3.44], [6.42, 0.38, 5.97], [4.6, 4.24, 3.7], [10.32, 8.2, 6.3], [3.84, 0.9, 7.43], [1.18, 4.47, 2.49], [6.87, 3.34, 2.47], [10.11, 5.89, 9.17], [9.78, 9.05, 0.76], [9.06, 5.3, 3.64], [7.88, 8.01, 2.62], [10.22, 6.53, 1.4], [5.64, 1.29, 1.49], [2.5, 6.85, 1.31], [0.29, 2.29, 1.28], [2.81, 3.44, 8.87], [6.9, 9.53, 8.23], [8.86, 0.03, 6.77], [10.0, 3.21, 9.57], [0.75, 4.17, 7.32], [2.32, 1.63, 3.03], [3.41, 8.97, 10.59], [5.56, 6.5, 6.77], [7.34, 5.59, 1.47], [2.04, 9.76, 8.2], [1.97, 8.83, 3.5], [1.66, 6.52, 7.65], [7.77, 2.41, 4.79], [2.17, 2.85, 5.42], [4.62, 5.26, 0.8], [3.56, 6.67, 4.69], [10.25, 3.57, 4.84], [3.24, 3.01, 0.84], [7.81, 1.99, 10.13], [0.9, 6.46, 3.93], [8.96, 5.25, 6.46], [6.71, 1.95, 7.71], [9.79, 8.61, 8.64], [6.74, 4.69, 5.55], [4.94, 1.73, 4.25], [0.35, 0.84, 4.89], [7.64, 7.3, 7.66]], "Ta": [[1.81, 10.0, 10.36], [5.67, 0.26, 7.82], [6.51, 1.75, 3.38], [0.5, 2.27, 6.07], [1.36, 10.55, 3.46], [4.75, 5.4, 5.31], [3.87, 7.13, 0.07], [9.82, 1.74, 10.69], [9.84, 7.47, 10.24], [9.72, 4.38, 8.05], [8.65, 8.88, 6.94], [5.79, 4.91, 2.27], [0.96, 8.18, 7.73], [8.74, 9.74, 2.1]]}}, "density": {"method": "The volume that VASP's r²SCAN+rVV10 gave after the learned potential's quench.", "known_error": "It was 4% from the measured density (root mean square) in 45 oxide glasses and dense films.", "g_per_cm3": 5.58}, "thermal_conductivity": {"method": "Calculated by the harmonic theory of Allen and Feldman, in r²SCAN+rVV10 without spin, by our plane-wave PAW DFT code. That relaxed the cell's atoms again at its volume, to 0.003 eV/Å, and found its force constants by perturbation theory, at 500 eV and Γ. They were interpolated to 4×4×4 wavevectors, with the long-ranged forces of the Born charges. A mode's diffusivity sums its couplings to the others by the heat flux, and we gave that sum's delta function a Gaussian's standard deviation of 1.4 meV, which is four spacings of the lower half of the modes. The modes have Bose–Einstein statistics, and the structure is frozen at every temperature. Anharmonicity, the long free paths of sound waves, any electrons' heat and a film's interfaces are left out.", "known_error": "It usually reads low, and it failed its check on films. For about 55 bulk oxide glasses at room temperature, it gave a median 0.8 of the measured value, and 0.65 to 1.1 for eight in ten. About a quarter of those were measured as diffusivities, which we multiplied by our own heat capacities. For 19 oxide and nitride films the median was 0.8 too, but that range was 0.5 to 1.6, and it predicted the changes between one laboratory's films no better than assuming none. In–Zn and In–Ga–Zn oxides read 0.45 to 0.75, and no oxide of Hf or Zr could be checked. Other temperatures are nearly unchecked, and the cold values can be much lower still, as Si₃N₄'s was at 100 K.", "at_300_k_w_per_m_k": 0.845, "along_x_y_and_z_at_300_k_w_per_m_k": [0.784, 0.883, 0.867], "by_temperature_w_per_m_k": {"100 K": 0.372, "150 K": 0.544, "200 K": 0.674, "250 K": 0.772, "300 K": 0.845, "400 K": 0.941, "500 K": 0.998, "600 K": 1.03}}, "dielectric_response": {"method": "Perturbation theory in r²SCAN+rVV10 by our DFT code, on a shifted 2×2×2 mesh, with the ions' part from the harmonic modes at Γ. One soft mode can dominate that part in a cell.", "known_error": "These weren't themselves checked against measurements. In 356 oxide cells both constants were a median 2% above those of a method in VASP, whose static constant erred by about 25% against measured oxides. That one was 1.6 to 1.8 times too high for five of nine films with much La or Zr, and only 0.4 to 0.6 of the four highest measured constants, those of Nb₂O₅, SrTa₂O₆, LaLuO₃ and a bismuth borate.", "electronic_dielectric_constant": 3.5, "static_dielectric_constant": 11.9, "mean_born_charges_e": {"Al": 3.02, "O": -2.15, "Ta": 5.66}}, "run_times": ["r²SCAN+rVV10 relaxation, perturbation theory with a field and Allen–Feldman sums in our DFT code (99 atoms): 415 s on 16 vCPUs (AMD EPYC)."]}